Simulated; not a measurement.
{"formula": "IrAl0.5Sc0.5", "space_group": "Pm-3m", "property": "random alloy", "of": {"alloy": "IrAl1-xScx", "x": 0.5}, "method": {"name": "r²SCAN on a special quasirandom cell of 60 atoms, at 0 K and without the entropy of mixing", "program": "The DFT code, and icet 4.0 for the arrangement", "known_error": "We have no test on such alloys, and in our tests on eight alloys of two metals, the mixing energy missed the measured or fitted one by 17 meV per atom on average, and by 48 in Cu–Au."}, "notes": ["Neither end member was found to have moments, and the cell was calculated without spin.", "The distances are means over each shared site's 8 nearest atoms."], "structure": {"cell": {"a": 3.103}, "sites": [["Ir", "1a", 0, 0, 0], [{"Al": 0.5, "Sc": 0.5}, "1b", 0.5, 0.5, 0.5]], "relaxed_in": "r²SCAN", "starting_structure": "one between the relaxed IrAl and ScIr, both begun in the structure of IrAl, which is a calculated one from the Materials Project"}, "values": {"mixing_energy_meV_per_atom": 15.1, "interaction_parameter_eV_per_shared_site": 0.121, "formation_energy_eV_per_atom": -1.064, "density_g_per_cm3": 12.68, "volume_Å3_per_atom": 14.94, "volume_above_vegards_law_percent": 0.0, "mean_nearest_neighbour_distances_Å": {"Ir–Al": 2.66, "Ir–Sc": 2.72}}, "ground_state": {"method": "r²SCAN", "program": "dft", "energy_above_hull_meV_per_atom": 31}, "notes_on_the_results": {"notes": ["Among measured and predicted phases the hull is of ScIr2Al (Fm-3m), and lies 16 meV per atom below the end members in this structure, from which the mixing energy is taken.", "The mixing energy takes the end members on the cell's own k-points, and would be 14.9 meV per atom with them on their usual meshes. In our tests on small cells of metals, the k-points left errors of up to 4 meV per atom in the mixing energy.", "The structure is the supercell's average, in IrAl's symmetry, and the atoms lie up to 0.12 Å from its sites. A learned potential took the relaxation's first steps, and DFT finished it.", "The formation energy is relative to fcc Ir, fcc Al and hcp Sc (ferromagnetic in r²SCAN, unlike the real metal; the moments lower it by about 40 meV per atom).", "The crystal lies 31 meV per atom above another structure of this formula, one from the Materials Project in space group Fm-3m. That structure has a formation energy of −1.095 eV per atom and 14.9 Å³ per atom, and is listed with 4 atoms in its primitive cell. On its own mesh of k-points, that structure's gap is zero in r²SCAN."]}, "run_times": {"this_property": ["r²SCAN single point, 12 runs (2 atoms): from 3 s (500 k-points, spin-polarised) to 27 s (3,600 k-points) on 4 vCPUs (AMD EPYC), summing to 88 s.", "r²SCAN single point (60 atoms, 120 k-points): 3.5 min on 16 vCPUs (AMD EPYC).", "r²SCAN relaxation, 7 runs (2 atoms): from 4 s (3,456 k-points, 5 steps) to 9 s (686 k-points, spin-polarised, 5 steps) on 4 vCPUs (AMD EPYC), summing to 44 s.", "r²SCAN relaxation (60 atoms, 48 k-points, 4 steps): 2.7 min on 16 vCPUs (AMD EPYC).", "r²SCAN single point with band energies, 5 runs (2 atoms): from 3 s (1,458 k-points, bands at 288 k-points) to 8 s (1,372 k-points, bands at 673 k-points) on 4 vCPUs (AMD EPYC), summing to 26 s.", "r²SCAN single point with density of states (2 atoms, 5,324 k-points): 5 s on 4 vCPUs (AMD EPYC).", "r²SCAN+SOC single point with density of states (2 atoms, 5,324 k-points): 5 s on 4 vCPUs (AMD EPYC).", "The learned potential PET-MAD, first guess at the structure, which DFT may not use (2 atoms): 15 s on 4 vCPUs (AMD EPYC).", "The learned potential PET-MAD, relaxations of the shaken end members, with the choice of their supercell (60 atoms): 29 s on 4 vCPUs (AMD EPYC).", "icet and the learned potential PET-MAD, search for a special quasirandom structure, and its relaxation to start DFT from (60 atoms): 37 s on 4 vCPUs (AMD EPYC).", "Together these used 1.9 vCPU-hours.", "Of these, the runs added for a random alloy's supercell (methods run: r²SCAN, a learned potential) used 1.9 vCPU-hours.", "A calculation may also rest on runs that weren't added for it.", "Its runs, timed or not, include those on its pure end members."]}}